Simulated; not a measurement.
{"formula": "BaInVF6", "space_group": "P3m1", "property": "effective masses", "method": {"name": "r²SCAN+U without spin–orbit coupling or phonons, as the bare bands' conductivity masses, averaged over each edge's carriers at 300 K", "program": "The DFT code and BoltzTraP2 26.3.1"}, "notes": ["A carrier's mass is the harmonic mean over directions.", "The distance to the next band is the least at one k-point, among the states within 0.1 eV of the edge.", "A density-of-states mass is that of one band with both spins which would hold as many carriers.", "Spin–orbit coupling on its heavy atoms can change the masses markedly.", "The moments are held in their order, which a real crystal may have lost at 300 K. Another order, even of nearly the same energy, can halve or double a heavy mass.", "Values are capped at 50 mₑ. A heavier mass is only rough, and the interpolation's noise can make it far too light.", "These masses can depend strongly on the U, and with the same U two codes differed by a quarter in one of our tests. Real carriers in such a crystal may hop as small polarons, which are left out.", "The remaining notes are on the crystal's structure and ground state.", "In our tests on five chlorides and bromides, the gap in r²SCAN with a U was up to 1.5 eV too narrow. We have tested no fluoride, whose gap may be several eV too narrow.", "r²SCAN+U can choose the wrong magnetic order, or give one to a crystal that really has none."], "caution": "Some of these results are doubtful; see the notes after them.", "values": {"electron_mass_mₑ": 29, "electron_masses_by_direction_mₑ": {"in the ab plane": 37, "along c": 20}, "electron_density_of_states_mass_mₑ": 10, "effective_density_of_conduction_states_at_300_K_per_cm3": 8.4e+20, "conduction_bottom_at": "Γ", "distance_to_the_next_conduction_band_of_its_spin_eV": 1.93, "distance_to_the_conduction_bottom_of_the_other_spin_eV": 1.17, "hole_mass_mₑ": 5.1, "hole_masses_by_direction_mₑ": {"in the ab plane": 3.4, "along c": "over 50"}, "hole_density_of_states_mass_mₑ": 8.3, "effective_density_of_valence_states_at_300_K_per_cm3": 6e+20, "valence_top_at": "K", "distance_to_the_next_valence_band_of_its_spin_eV": 0.02, "distance_to_the_valence_top_of_the_other_spin_eV": 0.35}, "structure": {"cell": {"a": 5.814, "c": 4.627}, "sites": [["Ba", "1a", 0, 0, 0], ["In", "1b", "1/3", "2/3", 0.4671], ["V", "1c", "2/3", "1/3", 0.685], ["F", "3d", 0.5075, 0.4925, 0.9221], ["F", "3d", 0.8346, 0.1654, 0.4743]], "relaxed_in": "r²SCAN+U (U = 1 eV on V)", "starting_structure": "a calculated one from the Alexandria database"}, "ground_state": {"method": "r²SCAN+U", "program": "dft", "energy_above_hull_meV_per_atom": 49, "magnetic_order": "ferromagnetic", "kind_of_order_is_decided_in_this_method": false}, "notes_on_the_results": {"notes": ["Holes, whose edge lies at K: 3.38 mₑ in the ab plane and 810 along c, with a harmonic mean of 5.06. Their density-of-states mass, that of one band with both spins which would hold as many carriers as all their valleys do, is 8.26 mₑ. At the edge's own wavevector, the next band of its spin lies 0.15 eV lower. Among the states within 0.1 eV of the edge, that vertical distance falls to about 0.02 eV. The other spin's edge lies about 0.35 eV lower.", "HSE06 puts the valence top at H, so the holes' masses may differ from these.", "The gap of these bands, 1.75 eV, is well under HSE06's, 3.15, but HSE06 can overstate the gaps of such compounds, so either may be the nearer.", "The remaining notes are on the crystal's structure and ground state.", "The magnetic order is undecided, since the lowest states are too close to rank with confidence.", "The gap depends on the order: in r²SCAN+U and on the same k-points, another state, with opposed spins and no net moment, has a gap that is 0.10 eV wider."], "on_the_method": {"known_error": "We have no test on magnets or on bands as narrow as its electrons' and holes', whose masses depend strongly on the functional and the U, and whose real carriers often hop as small polarons."}}, "run_times": {"this_property": ["r²SCAN+U single point with band energies, 4 runs (9 atoms, 384 k-points, spin-polarised): from 16 s (bands at 53 k-points) to 30 s (bands at 320 k-points) on 16 vCPUs (AMD EPYC), summing to 93 s.", "BoltzTraP2, band interpolation and Boltzmann transport (9 atoms, 4 bands, 152 irreducible k-points): 5 s on 4 vCPUs (AMD EPYC).", "Together these used 25 vCPU-minutes."]}}